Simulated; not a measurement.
{"material": "perovskite CaTiO₃ with 2 Sc for Ti and 1 O vacancy in 8 formula units, in the lowest arrangement found, stress-free", "wanted": "its permittivity, soft modes and gap, as a capacitor's dielectric", "series": ["perovskite ATiO₃ with 2 Sc for Ti and 1 O vacancy in 8 formula units, in the lowest arrangement found, stress-free: A changes", "perovskite CaTiO₃ with 2 M for Ti and 1 O vacancy in 8 formula units, in the lowest arrangement found, stress-free: M changes"], "method": "Plane-wave PAW DFT in VASP 6.6.1 (a patched build, r10), at 0 K and without spin, in a neutral periodic cell, Ca₈Ti₆Sc₂O₂₃. It has a cutoff of 600 eV, mostly the GW potentials, a correction for Pulay stress, and 8 k-points, moved a quarter of a step off Γ. The learned potential PET-MAD relaxed all 11 distinct arrangements of the added and missing atoms. It then searched for distortions from 188 shaken starts, and PBEsol relaxed its lowest 8 minima and went on from the lowest. The arrangements had two searches, of which the second and longer favoured symmetric ones, and replaced the first only if PBEsol put it 3 meV per formula unit lower. Each functional relaxed the atoms and the lattice itself, and went on downhill wherever a vibration at Γ was unstable, alone or with a strain, whose stiffness was taken from the learned potential. So only distortions with this cell's period were tried. PBEsol then relaxed the cell again from forms in which some or all of its oppositely polarised chains of octahedra were made parallel. None ended in another form of this phase that was clearly lower. Force constants are by central differences: along all 114 directions in PBEsol, and along the soft and polar ones (18 in r²SCAN+rVV10 and 24 in the LDA) in the others, with PBEsol's between the rest. Optical permittivities and Born charges are by perturbation theory, which VASP doesn't have for meta-GGAs. So each permittivity that is labelled r²SCAN+rVV10 has that functional's structure and forces, but PBEsol's optical part and Born charges on that structure. For fields of 1 MV/cm, the atoms are relaxed at fixed strain under the field's forces on their zero-field Born charges, with the symmetry that the field leaves. Gaps are on a finer mesh through Γ. A hybrid's is for the r²SCAN+rVV10 structure, as PBEsol's gap there plus the hybrid's change from it on a coarse mesh. The dielectric-dependent hybrid is PBE0 with its share of exact exchange set to 1 over PBEsol's mean optical permittivity there.", "definitions": "Permittivities are relative and at fixed strain, for one domain with classical ions at 0 K, and have no part from moving walls, hopping defects or carriers. a, b and c are the conventional axes of the ideal perovskite structure, as this cell deforms them. Where it shears them, values along a, b and c are along the three perpendicular directions that lie nearest to them. A mean is a third of the trace. A numerical range is for every force constant being 0.1 eV/Å² stiffer or softer, and a permittivity is given as over a value where a direction that carries a dipole is too flat to resolve. The permittivity between two fields is the change in electric displacement over the change in field, each applied to the relaxed cell. An axis's soft mode is the lowest transverse vibration that gives at least a tenth of the ions' permittivity along it, or else the one that gives most. Where several give about a tenth, a slight change in the forces can change which that is. A negative frequency is an imaginary one. A polar distortion is one that allows a polarisation which the ions on their ideal sites wouldn't, and may be only a dopant's off-centring. Shifts are from the nearest ideal sites, less the anions' mean shift. Their polarisation has no part from the electrons, and includes that of the atoms that move around a dopant or vacancy, which isn't ferroelectricity. Space groups hold within 0.012 Å, and coordinations are Hoppe's effective ones. A cell's framework is the bonds of the cations on Ti's sites, up to 1.3 times each one's mean length. The cell counts as its phase while it keeps most of the ideal framework's bonds, gains few others, and keeps roughly its shape, so it may be tilted, distorted, or rebuilt around a dopant.", "known_errors": ["Against measurements, where the first method is judged by marks that were set beforehand. In these checks alone, a cell with any polar distortion counts as having a 1/ε of 0, since none of the measured crystals is ferroelectric.", "1/ε of titanates and KTaO₃ at room temperature, in r²SCAN+rVV10, PBEsol and the LDA: 5 values are off by a mean 46%, 61% and 32%, or with signs −43%, −61% and −12% (mark 20%). That misses. Scored again afterwards, with each polar cell's own permittivity: 5 values are off by a mean 36%, 42% and 32%, or with signs −33%, −41% and −12%.", "1/ε of rutile, titanates and BaZrO₃ under 50 K, in r²SCAN+rVV10, PBEsol and the LDA: 6 values are off by a mean 32%, 49% and 31%, or with signs −27%, −49% and −2.7% (mark 20%). That misses.", "1/ε between undoped oxides or their axes, in r²SCAN+rVV10, PBEsol and the LDA: 20 changes are off by 23%, 24% and 26% of their mean size (mark 50%); the sign is right in 20, 20 and 20 of 20 (mark 80%). That passes. Scored again afterwards, with each polar cell's own permittivity: 20 changes are off by 24%, 26% and 26% of their mean size; the sign is right in 20, 19 and 20 of 20.", "1/ε with doping or alloying, in rutile, perovskites and MgO, where Al in rutile has only a sign, in r²SCAN+rVV10, PBEsol and the LDA: 7 changes are off by 132%, 122% and 136% of their mean size (mark 50%); the sign is right in 8, 5 and 7 of 10 (mark 80%). That misses. Scored again afterwards, with each polar cell's own permittivity: 7 changes are off by 62%, 72% and 63% of their mean size; the sign is right in 8, 6 and 7 of 10.", "Whether a crystal, alloy or strained film is ferroelectric when cold, in r²SCAN+rVV10, PBEsol and the LDA: it's right in 17, 15 and 17 of 19 (mark 80%). That passes.", "SrTiO₃'s permittivity between ±1 MV/cm at room temperature, from a fit that is probably extrapolated, and which of two directions in rutile a field lowers more, in r²SCAN+rVV10, PBEsol and the LDA: 1 value is off by 39%, 54% and 17%, or with signs 39%, 54% and 17% (mark 30%); the sign is right in 1, 1 and 1 of 1 (mark 100%). That misses.", "Undoped oxides' soft modes at room temperature, in r²SCAN+rVV10, PBEsol and the LDA: 11 values are off by a mean 17%, 27% and 15%, or with signs −14%, −27% and −9% (mark 15%). That misses.", "Undoped oxides' lattice constants at room temperature, in r²SCAN+rVV10, PBEsol and the LDA: 12 values are off by a mean 0.2%, 0.3% and 1.2%, or with signs −0.2%, −0.3% and −1.2% (mark 0.5%). That passes.", "Undoped oxides' optical permittivity, which for the first method is PBEsol's on its structure, in r²SCAN+rVV10, PBEsol and the LDA: 7 values are off by a mean 15%, 16% and 15%, or with signs 15%, 16% and 15% (mark 10%). That misses.", "Undoped oxides' gaps, mostly optical ones, in HSE06, the dielectric-dependent hybrid, r²SCAN+rVV10, PBEsol and the LDA: 18 values are off by a mean 8%, 6%, 29%, 42% and 40%, or with signs −2.6%, 3.0%, −29%, −42% and −40% (mark 10%); 11 changes are off by 38%, 20%, 38%, 48% and 43% of their mean size (mark 50%); the sign is right in 10, 11, 10, 9 and 10 of 11 (mark 80%). That passes.", "Undoped CaTiO₃'s permittivity in r²SCAN+rVV10 is about 290 to 590 along its axes, against a measured 170 at room temperature (quoted by Železný and others).", "A ferroelectric cell's permittivity is that of one frozen domain. So a dopant or strain that makes it more polar can lower it here, and yet raise it at room temperature, by bringing the Curie point nearer. No such permittivity has a check against measurements.", "A finer k-mesh moved a soft mode's force constant by up to 0.1 eV/Å² in rutile, anatase and SrTiO₃, which is about 3% of a permittivity of 100, and 30% of one of 1,000. Equivalent axes can differ by as much. Four cases were repeated whole on finer meshes, which moved their gaps by under 1%.", "In the first 63 repeats in Quantum ESPRESSO, with other potentials, PBEsol's 1/ε differed by a median 3%. Soft crystals differed more: KTaO₃'s permittivity was about 330 here and 2,500 there, and BaO's 109 and 75.", "A doped cell is one arrangement, and not an average over them. So the arrangement, and the cell's shape, can decide the sign of a change, and of a trend with the share.", "The learned potential slightly favours polar forms. Of the first 135 cells that were searched again from another seed, two ended lower, by 1 and 4 meV per formula unit. "], "doubts": ["Some of these results are doubtful; see the notes after them."], "static_permittivity_along_a_b_c": {"r²SCAN+rVV10": [60.8, 34.4, 61.6], "PBEsol": [61.1, 36.0, 62.6], "LDA": [79.0, 33.6, 53.4]}, "mean_static_permittivity": {"r²SCAN+rVV10": 52.3, "PBEsol": 53.2, "LDA": 55.3}, "optical_permittivity_along_a_b_c": {"PBEsol on the r²SCAN+rVV10 structure": [5.34, 5.09, 5.35], "PBEsol": [5.33, 5.08, 5.34], "LDA": [5.44, 5.16, 5.41]}, "along c (the most polarisable axis in PBEsol)": {"static_permittivity's_numerical_range": {"r²SCAN+rVV10": [58.8, 65.1], "PBEsol": [59.8, 66.1], "LDA": [51.2, 56.2]}, "permittivity_between_fields_of_±1_MV_per_cm": {"r²SCAN+rVV10": 62.4, "PBEsol": 65.1, "LDA": 53.8}, "polarisation_gained_in_each_field_uC_per_cm2": {"r²SCAN+rVV10": [5.43, 5.44], "PBEsol": [5.73, 5.63], "LDA": [4.69, 4.65]}, "energy_stored_in_each_field_J_per_cm3": {"r²SCAN+rVV10": [2.7, 2.73], "PBEsol": [2.9, 2.87], "LDA": [2.36, 2.34]}}, "soft_mode_along_a_b_c_per_cm": {"r²SCAN+rVV10": [90, 118, 132], "PBEsol": [86, 114, 128], "LDA": [83, 115, 143]}, "its_share_of_the_ions'_permittivity": {"r²SCAN+rVV10": [0.13, 0.08, 0.22], "PBEsol": [0.14, 0.1, 0.14], "LDA": [0.26, 0.07, 0.17]}, "the_cell's_lowest_and_highest_optical_vibration_per_cm": {"PBEsol": [64, 817]}, "gap_eV": {"r²SCAN+rVV10": 3.36, "PBEsol": 2.95, "LDA": 2.92, "HSE06": 4.57, "dielectric-dependent hybrid": 4.75}, "dielectric-dependent_hybrid's_share_of_exact_exchange": 0.19, "space_group": {"r²SCAN+rVV10": "P1, with a polar distortion", "PBEsol": "P1, with a polar distortion", "LDA": "P1, with a polar distortion"}, "a_b_c_A": {"r²SCAN+rVV10": [3.832, 3.905, 3.834], "PBEsol": [3.825, 3.903, 3.828], "LDA": [3.779, 3.862, 3.79]}, "angles_deg": {"r²SCAN+rVV10": [90.1, 89.6, 90.0], "PBEsol": [90.1, 89.6, 90.0], "LDA": [90.1, 89.6, 90.0]}, "volume_per_formula_unit_A3": {"r²SCAN+rVV10": 57.37, "PBEsol": 57.14, "LDA": 55.32}, "mean_polar_shift_of_Ti_along_a_b_c_A": {"r²SCAN+rVV10": [0.049, -0.055, 0.033], "PBEsol": [0.052, -0.06, 0.028], "LDA": [0.031, -0.056, 0.027]}, "polarisation_of_the_ions'_shifts_by_formal_charges_uC_per_cm2": {"r²SCAN+rVV10": 13.3, "PBEsol": 14.1, "LDA": 12.6}, "mean_angle_at_the_anions_that_join_octahedra_deg": {"r²SCAN+rVV10": 151.4, "PBEsol": 151.1, "LDA": 150.6}, "what_explains_them_in_r²SCAN+rVV10": {"by_element": {"Ca": {"mean_bond_A": 2.451, "shortest_bond_A": 2.267, "coordination": 7.0, "largest_shift_A": 0.36, "mean_PBEsol_born_charge_along_a_b_c_e": [2.43, 2.5, 2.45]}, "Sc": {"mean_bond_A": 2.085, "shortest_bond_A": 2.02, "coordination": 5.8, "largest_shift_A": 0.2, "mean_PBEsol_born_charge_along_a_b_c_e": [4.64, 4.94, 4.54]}, "Ti": {"mean_bond_A": 1.924, "shortest_bond_A": 1.853, "coordination": 5.4, "largest_shift_A": 0.25, "mean_PBEsol_born_charge_along_a_b_c_e": [6.02, 5.12, 6.09]}, "O": {"largest_shift_A": 0.8, "mean_PBEsol_born_charge_along_a_b_c_e": [-2.82, -2.64, -2.83]}}, "framework's_bonds": {"ideal": 46, "lost": 0, "new": 0}, "cations_on_the_sites_beside_each_anion_vacancy": ["Ti Ti"], "valence_edge": {"over_the_mean_potential_at_the_oxygen_cores_eV": 121.84, "elements'_shares": {"O": 0.95}}, "conduction_edge": {"over_the_mean_potential_at_the_oxygen_cores_eV": 125.2, "elements'_shares": {"Ti": 0.83, "O": 0.09, "Sc": 0.05}}}, "changes": {"from": "perovskite CaTiO₃, stress-free", "1000 over the mean static permittivity": {"r²SCAN+rVV10": 17.1, "PBEsol": 18.6, "LDA": 12.9, "methods_agree_on_the_sign": "yes", "note": "In PBEsol this change is only an estimate, since a direction in the cell that it's compared with is too flat to resolve. With a force constant of 0.02 eV/Å² there, 1000 over that cell's permittivity is 0.2, but it could be from 0 to 0.9."}, "the permittivity between fields of ±1 MV/cm along the most polarisable axis": {"r²SCAN+rVV10": -128.6, "PBEsol": -142.9, "LDA": -95.2, "methods_agree_on_the_sign": "yes"}, "the gap, in eV": {"r²SCAN+rVV10": 0.52, "PBEsol": 0.52, "LDA": 0.5, "HSE06": 0.6, "dielectric-dependent hybrid": 0.89, "methods_agree_on_the_sign": "yes"}}, "r²SCAN+rVV10_structure": {"cell_A": [[7.663, 0.002, 0.027], [0.002, 7.81, -0.006], [0.027, -0.006, 7.668]], "fractional_positions": {"Ca": "0.0387 0.9827 0.9957; 0.0156 0.0092 0.5252; 0.0207 0.4911 0.9801; 0.9901 0.4622 0.5063; 0.5086 0.9606 0.9927; 0.4792 0.0341 0.5169; 0.5260 0.4916 0.9935; 0.4694 0.5232 0.4995", "Sc": "0.2524 0.2668 0.2430; 0.7564 0.7308 0.7405", "Ti": "0.2626 0.2502 0.7559; 0.2563 0.7576 0.2502; 0.2489 0.7428 0.7460; 0.7395 0.2223 0.2530; 0.7531 0.2331 0.7583; 0.7582 0.7702 0.2581", "O": "0.2781 0.3249 0.9868; 0.9726 0.2761 0.2011; 0.2861 0.0110 0.2009; 0.2205 0.2218 0.5046; 0.0012 0.2030 0.7877; 0.2953 0.0126 0.7901; 0.2125 0.7305 0.0015; 0.9913 0.8331 0.2781; 0.2029 0.5299 0.3007; 0.2888 0.8042 0.5036; 0.0090 0.8044 0.7342; 0.2048 0.5104 0.7065; 0.6930 0.2146 0.9995; 0.5258 0.3335 0.2776; 0.6768 0.9939 0.2726; 0.7930 0.2339 0.4942; 0.5006 0.2923 0.7032; 0.7012 0.9909 0.7253; 0.7850 0.7064 0.0266; 0.4969 0.7135 0.2184; 0.7471 0.6550 0.4696; 0.4938 0.7031 0.7817; 0.7980 0.4728 0.7705"}}, "notes_on_the_results": {"doubts": ["In r²SCAN+rVV10, PBEsol and the LDA the cell is polar, so its permittivity may be a frozen ferroelectric's, and far from that at room temperature."]}, "run_times": ["a search with the learned potential PET-MAD (39 atoms): 382 s on 16 vCPUs (AMD EPYC).", "a search with the learned potential PET-MAD (39 atoms): 265 s on 32 vCPUs (Intel Xeon).", "PBEsol relaxation in VASP, 13 runs (39 atoms): 274 to 1,634 s each on 32 vCPUs (AMD EPYC, Intel Xeon).", "PBEsol forces on displaced atoms in VASP, 13 runs (39 atoms): 1,158 to 3,688 s each on 32 vCPUs (AMD EPYC, Intel Xeon).", "r²SCAN+rVV10 relaxation in VASP (39 atoms): 930 s on 32 vCPUs (AMD EPYC).", "PBEsol permittivity and Born charges by perturbation theory in VASP, 2 runs (39 atoms): 1,191 to 2,342 s each on 32 vCPUs (AMD EPYC).", "r²SCAN+rVV10 forces on displaced atoms in VASP, 7 runs (39 atoms): 639 to 1,641 s each on 32 vCPUs (AMD EPYC, Intel Xeon).", "r²SCAN+rVV10 relaxation under constant forces in VASP, 2 runs (39 atoms): 1,251 to 1,510 s each on 32 vCPUs (AMD EPYC).", "PBEsol relaxation under constant forces in VASP, 2 runs (39 atoms): 263 to 317 s each on 32 vCPUs (Intel Xeon).", "LDA relaxation in VASP (39 atoms): 220 s on 32 vCPUs (Intel Xeon).", "LDA forces on displaced atoms in VASP, 4 runs (39 atoms): 606 to 2,074 s each on 32 vCPUs (AMD EPYC, Intel Xeon).", "LDA permittivity and Born charges by perturbation theory in VASP (39 atoms): 1,423 s on 32 vCPUs (AMD EPYC).", "LDA relaxation under constant forces in VASP, 2 runs (39 atoms): 198 to 271 s each on 32 vCPUs (Intel Xeon).", "r²SCAN+rVV10 levels on a fine mesh in VASP (39 atoms): 687 s on 32 vCPUs (AMD EPYC).", "PBEsol levels on a fine mesh in VASP, 2 runs (39 atoms): 488 to 491 s each on 32 vCPUs (AMD EPYC, Intel Xeon).", "LDA levels on a fine mesh in VASP (39 atoms): 479 s on 32 vCPUs (AMD EPYC).", "HSE06 single point in VASP (39 atoms): 1,032 s on 32 vCPUs (Intel Xeon).", "dielectric-dependent hybrid single point in VASP (39 atoms): 762 s on 32 vCPUs (AMD EPYC)."]}